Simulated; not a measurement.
{"formula": "Cs3CeSc2S6", "space_group": "C2/m", "property": "relaxed structure and formation energy", "method": {"name": "r²SCAN+rVV10", "program": "dft", "known_error": "On compounds with a large volume per atom in our tests, it missed measured formation enthalpies by 0.06 eV per atom and volumes by 1.7% on average. Its competing phases and elements may have used any of our builds. Put on one zero, their energies agreed within 0.13 meV per atom in nine of ten, but about one magnetic run in fifty ended in another state."}, "notes": ["A learned potential took the relaxation's first steps, and DFT finished it. No distortion of lower symmetry was looked for, except any that an order of spins or orbitals brings, so the crystal may be unstable against one.", "The hull is built from a list of measured and predicted phases of these elements, in the same method. Most of those were relaxed by a learned potential and then loosely by DFT, which in a few left the potential's cell as it was.", "In our tests the cohesive energies of 22 transition metals missed by 0.4 eV per atom on average, and a compound carries its elements' errors in proportion.", "A label such as Cs1 counts that element's sites, in the structure's order.", "The formation energy is relative to bcc Cs, fcc Ce, hcp Sc (ferromagnetic in r²SCAN+rVV10, unlike the real metal; the moments lower that metal by about 40 meV per Sc atom) and orthorhombic S₈.", "Our list of phases has no other structure of this formula, so none was compared.", "r²SCAN leaves the 4f electron of trivalent Ce at the Fermi level, which can make an insulator a metal. A partly filled 4f shell has several states in r²SCAN, and a calculation can end in one that is up to 0.1 eV per atom above the lowest.", "Beside the open 4f shell of trivalent Ce, Eu or Yb, the gap in r²SCAN+rVV10 usually opens at the 4f levels, and was 4 to 8 times too narrow in our tests on five oxides.", "r²SCAN+rVV10 can choose the wrong magnetic order, or give one to a crystal that really has none.", "The moment on Ce is the spin alone, without the orbital moment, which opposes the spin and is usually larger."], "caution": "Some of these results are doubtful; see the notes after them.", "values": {"formation_energy_eV_per_atom": -2.031, "energy_above_hull_meV_per_atom": 22, "cohesive_energy_eV_per_atom": 4.83, "band_gap_eV": 0.29, "gap_is_direct": true, "least_direct_gap_eV": 0.29, "density_g_per_cm3": 4.14, "volume_Å3_per_atom": 27.47, "magnetic_order": "ferromagnetic", "kind_of_order_is_decided_in_this_method": false, "net_moment_μB_per_formula_unit": 1.0, "dimensions_of_bonding": 3, "is_polar": false, "nearest_neighbours_Å": {"Sc–S": 2.64, "Ce–S": 2.83, "Cs–S": 3.35}, "neighbours": {"Cs1": "6 S (2 at 3.35 and 4 at 3.50 Å)", "Cs2": "6 S (2 at 3.36, 2 at 3.48 and 2 at 3.50 Å)", "Ce": "6 S (2 at 2.83 and 4 at 2.84 Å) [CeS₆ octahedron, angles 83 to 97°]", "Sc": "6 S (4 at 2.64 and 2 at 2.65 Å) [ScS₆ octahedron, angles 82 to 94°]", "S1": "2 Sc at 2.64 Å, 1 Ce at 2.83 Å and 3 Cs (1 at 3.35 and 2 at 3.48 Å)", "S2": "2 Sc at 2.64 and 2.65 Å, 1 Ce at 2.84 Å and 3 Cs (1 at 3.36 and 2 at 3.50 Å)"}, "shortest_distances_of_other_pairs_Å": {"Cs–Cs": 3.9, "Ce–Sc": 3.99, "Sc–Sc": 3.99}, "lowest_mixture_of_other_formulas": [{"formula": "CsScS2", "space_group": "P6_3/mmc", "share_of_atoms": 0.667, "formation_energy_eV_per_atom": -2.014, "structure_is_by_analogy": true}, {"formula": "CsCeS2", "space_group": "P6_3/mmc", "share_of_atoms": 0.333, "formation_energy_eV_per_atom": -2.132, "structure_is_by_analogy": true}], "energy_above_that_mixture_meV_per_atom": 22}, "structure": {"cell": {"a": 6.912, "b": 11.968, "c": 8.296, "beta": 106.15}, "sites": [["Cs", "2a", 0, 0, 0], ["Cs", "4g", 0, 0.337, 0], ["Ce", "2d", 0, 0.5, 0.5], ["Sc", "4h", 0, 0.1668, 0.5], ["S", "4i", 0.2034, 0, 0.6771], ["S", "8j", 0.2376, 0.3221, 0.6788]], "relaxed_in": "r²SCAN+rVV10", "before_relaxation": {"source": "a calculated one from the Alexandria database", "space_group": "C2/m", "cell": {"a": 6.97, "b": 12.069, "c": 8.333, "beta": 106.21}, "sites": [["Cs", "2a", 0, 0, 0], ["Cs", "4g", 0, 0.3354, 0], ["Ce", "2d", 0, 0.5, 0.5], ["Sc", "4h", 0, 0.1668, 0.5], ["S", "4i", 0.2063, 0, 0.6757], ["S", "8j", 0.2352, 0.3238, 0.6768]]}}, "notes_on_the_results": {"notes": ["The lowest orders that were compared lie within 1 meV per magnetic atom of each other, so in this method the crystal would order only below about 10 K, if at all, unless other pairs of spins couple more strongly.", "Through its 6 S, Ce shares edges with 6 Sc. Through its 6 S, Sc shares edges with 3 Ce and 3 Sc. That count leaves out Cs.", "The magnetic order is undecided, since the lowest states are too close to rank with confidence.", "The band gap is direct, at the zone-boundary point k = (0, 1, 0). Both edges of the gap belong to the majority spin. Here k is in the reciprocal axes of the conventional cell."]}, "run_times": {"relaxation_and_ground_state": ["The learned potential PET-MAD, first guess at the structure, which DFT may not use (12 atoms): 14 s on 4 vCPUs (Intel Xeon).", "r²SCAN+rVV10 single point (12 atoms, 30 k-points, spin-polarised): 2.6 min on 4 vCPUs (Intel Xeon).", "r²SCAN+rVV10 single point, 10 runs (spin-polarised): from 16 s (24 atoms, 32 k-points, light settings) to 64 s (12 atoms, 135 k-points) on 16 vCPUs, summing to 5.2 min.", "r²SCAN+rVV10 relaxation (12 atoms, 80 k-points, spin-polarised, 6 steps): 2.5 min on 16 vCPUs (Intel Xeon).", "r²SCAN+rVV10 single point (12 atoms, 63 k-points, light settings): 7 s on 4 vCPUs (AMD EPYC).", "r²SCAN+rVV10 single point, 3 runs (24 atoms, spin-polarised): from 31 s (32 k-points, light settings) to 89 s (72 k-points) on 16 vCPUs (Intel Xeon), summing to 2.6 min.", "r²SCAN+rVV10 single point with band energies, 2 runs (12 atoms, 144 k-points, spin-polarised): 65 s (bands at 49 k-points) and 2.0 min (bands at 135 k-points) on 16 vCPUs (Intel Xeon).", "Together these used 3.8 vCPU-hours."]}}